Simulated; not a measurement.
{"formula": "Ca3Sc2ZrAs6", "space_group": "C2/m", "property": "plasma frequency and Fermi velocity", "method": {"name": "r²SCAN", "program": "The DFT code and BoltzTraP2 26.3.1", "known_error": "In our tests on 28 metals, its plasma frequencies missed the measured ones by 13% in the median and were mostly too high, most of all in the magnets Fe and FeSn, at 1.7 and 2.6 times the measured."}, "notes": ["BoltzTraP2 interpolated the bands from 582 irreducible k-points. The sums over the Fermi surface are at 300 K, without spin–orbit coupling. The plasma frequency is Drude's, unscreened. All electrons are taken to have one mean free path λ, which isn't calculated. Correlations that make electrons heavier are left out."], "values": {"plasma_frequency_eV": 3.23, "rms_fermi_velocity_1e5_m_per_s": 5.12, "resistivity_times_mean_free_path_1e-16_ohm_m2": 25.6, "lowest_plasma_frequency_eV": 2.5, "highest_plasma_frequency_eV": 3.54, "resistivity_times_mean_free_path_along_best_axis_1e-16_ohm_m2": 21.3, "resistivity_times_mean_free_path_along_worst_axis_1e-16_ohm_m2": 43.5}, "structure": {"cell": {"a": 6.903, "b": 11.943, "c": 7.156, "beta": 108.73}, "sites": [["Ca", "2a", 0, 0, 0], ["Ca", "4g", 0, 0.333, 0], ["Sc", "4h", 0, 0.1666, 0.5], ["Zr", "2d", 0, 0.5, 0.5], ["As", "4i", 0.243, 0, 0.7234], ["As", "8j", 0.2403, 0.3342, 0.7237]], "relaxed_in": "r²SCAN", "starting_structure": "a calculated one from the Alexandria database"}, "ground_state": {"method": "r²SCAN", "program": "dft", "energy_above_hull_meV_per_atom": 69, "magnetic_order": "none"}, "notes_on_the_results": {"notes": ["The plasma frequency is 3.54 eV along b, 3.53 along a and 2.50 normal to the ab plane, with a root mean square of 3.23. On their own k-mesh, these sums have 0.35 states per eV and atom at the Fermi level.", "The resistivity times λ is 21.3 × 10⁻¹⁶ Ω m² along a, 21.3 along b and 43.5 normal to the ab plane, with a harmonic mean of 25.6."]}, "run_times": {"this_property": ["r²SCAN single point with band energies, 5 runs (12 atoms, 180 k-points): from 26 s to 86 s (both of those: bands at 320 k-points) on 16 vCPUs, summing to 3.5 min.", "BoltzTraP2, band interpolation and Boltzmann transport, 3 runs (12 atoms, 6 bands): from 5 s (84 irreducible k-points) to 7 s (582 irreducible k-points) on 4 vCPUs (Intel Xeon), summing to 17 s.", "Together these used 56 vCPU-minutes."]}}